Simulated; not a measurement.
{"film": "amorphous In–Zn oxide (In:Zn = 5:1)", "defect": "one added H", "series": "Added H atoms in amorphous In–Zn oxide (In:Zn = 5:1), from site to site", "method": "Plane-wave PAW DFT in our DFT code, at the one k-point (¼, ¼, ¼) and at the film's own fixed lattice. r²SCAN found the structures, with the middle of a smooth cutoff at 330 eV in the searches and then at 540 eV. HSE06, DD-PBE0 and HISS are single points at those structures, at 510 eV. DD-PBE0 has 1/ε∞ = 0.244 of exact exchange, by the film's calculated ε∞, and HISS is a double range-separated hybrid. An even number of electrons was relaxed without spin, and then tested for a lower magnetic state in r²SCAN, but in the hybrids only at saddles with a narrow gap. \"HSE06, relaxed\" is no single point, but has each structure converged again in HSE06. At each charge DFT relaxed starting structures about the site, and for a full shell that stayed there a learned potential proposed more. The lowest form at the site was taken, which needn't be the lowest in the cell. Where hops were searched, it then settled, step by step, into any lower minimum that it reaches with its electrons kept, either over less than 0.2 eV or, if that minimum is no hop away, by a way no higher than its lowest hop. Values are for the settled form unless they say otherwise. H was searched throughout one sphere, of radius 3.5 Å about an O, so its forms lie at different places. At +1 it's a hydroxyl. At −1 it was searched as H⁻ on metal, and separately as a hydroxyl beside two electrons that metals trap within 4.2 Å of the H, and a level takes the lower of those in each method unless it says otherwise. That second search mostly began by drawing two metals together as the O between them made way. It had no learned potential, hops or settling, so how fast its form arises is unknown, and charge 0 wasn't started from it. A hop moves an O or H by over 1.5 Å to another site, or changes what an H is bonded to. It keeps any trapped electrons at every minimum and saddle on its way, and in r²SCAN has a barrier back of at least 0.15 eV. Its barrier is r²SCAN's highest saddle over the start, with no zero-point energy or correction for images. Where it has several, those within 0.1 eV of that one were tested too, and some lower ones, as where its prefactor is large. Its rate adds the waiting time over any of them that lengthens the wait by a quarter or more in some method. An untested one may still be the slowest. A rate is along that one way, and counts no time in any minimum but the start. A hop's end may fall further. A single hop may be undone, so these aren't the activation energies of diffusion. Climbing-image nudged elastic bands (NEBs) ran towards the likeliest neighbouring minima. A saddle was sought at each hump, and any that converged was relaxed down both sides, until saddles, or NEBs with no hump, joined the two ends, or a few rounds had run. The lowest hops found are given, with each sort of end in turn. Rates are from harmonic transition-state theory with quantum modes and no thermal expansion, times Skodje and Truhlar's tunnelling factor for a parabolic barrier. A prefactor is one saddle's rate divided by exp(−barrier/kT), so it includes the zero-point energy, which the barrier leaves out. Every method's rate has r²SCAN's prefactor, in which any other mode within 15 cm⁻¹ of zero counts as 15. The modes are the whole cell's, at the lower cutoff. Structures and charges are r²SCAN's. In, Ga and Zn count as bonded to O within 2.65, 2.35 and 2.5 Å, and to H within 2.45, 2.2 and 2.25. A bond to O is broken or made if it passes that by 0.15 Å on both sides. Coordinates are in Å from the O, the vacant site, the H or the middle of two H.", "film's_making": "The film is modelled by 7 cubic, periodic and stoichiometric cells of 174 atoms, with no surface and no hydrogen of their own. A learned potential cooled each from a melt, at 30 K/ps from 1,900 to 700 K, at no pressure. Most compositions were cooled more slowly, but those like this one then tend to crystallise. 1 more of this film's cells was dropped for beginning to crystallise. r²SCAN relaxed the cells to zero pressure, though a cube keeps a shear stress of about 1 GPa, and aged them: it put a vacancy (neutral, and +2) or a proton at each O, or a hydride beside each metal atom, relaxed, undid that and relaxed again, and kept any form that was over 0.04 eV lower with no O–O or metal–metal bond. A wider search can still find lower ones. A sputtered or ALD film isn't made so, and its structure may differ.", "known_errors": "At 34 sites r²SCAN's search was repeated with twice the effort and another seed. Of their 50 lowest barriers, 37 stayed within 0.05 eV. The rest moved by a median of 24%, and three several-fold, mostly as the defect began in another form. At the full cutoff and with opposite finite differences, 12 hops' r²SCAN prefactors moved by 0.08 of a decade (root mean square; 20%), but the harmonic approximation itself wasn't tested. Converged again in cells eight times as large, in r²SCAN at the lower cutoff, 61 barriers moved by 0.10 eV (root mean square; 12% of their mean), and most where the defect rearranges the film widely. Nine more had saddles whose filled level lay over r²SCAN's conduction edge or within 0.3 eV of it, and at least four of those ionised. Even with their electrons kept at the defect, the nine fell by 25% on average (17% in HSE06 at those structures), and two by over 75%. At the same structures, 31 r²SCAN barriers differed in VASP by 0.05 eV (root mean square; 6%). Against the RPA at the same structures, 36 barriers of defects with H were on average 12% lower in r²SCAN, and 7 to 8% in HSE06 and DD-PBE0, while HISS's scattered by 12%. For 24 of bare vacancies, the root mean square difference was 5% in HSE06 and DD-PBE0, 10% in r²SCAN and 14% in HISS. ", "lab_check": "We found no measurement of single hops in a film, or of H⁻'s, so only H⁺'s long-range diffusion was tested. For H⁺ in crystalline In₂O₃, HSE06's diffusivity at 450 °C was 6 times the measured one, within our bar of 30 times, but its activation energy was 44% (0.21 eV) too high, which misses our bar of 25%. In amorphous InGaZnO₄, HSE06's diffusivity (a geometric mean of eight cells) was off from four measured ones by a factor of 12 (from the logarithms' root mean square), within the bar of 30, being about 12 times too low at 100 °C and 19 times too high at 400. Its activation energy was 54% (0.44 eV) over the slope through those four, which misses the bar of 25%, and the other methods' were 46 to 68% over. The search was widened after the first comparison, in which HSE06 had a factor of 14 and 61%. The four are from one study, by way of a later paper's figure, of films rich in H whose ratio we took to be 1:1:1, and don't lie on one line: deuterium's slope up to 200 °C is 0.89 eV, and H's from 300 °C is 1.29. In crystalline ZnO, where we set no bar as measured slopes disagree, HSE06's diffusivity at 300 °C was about 85 times two measured ones, which traps may lower. Models of films' anneals and transistors' drift that were built on like calculations have missed their tests against measurements.", "cell": {"atoms": "In60 Zn12 O102", "side_Å": 13.26, "film's_density_g/cm³": 6.63}, "site": "cell 7, site 123, an O that was chosen at random, apart from its cell's others", "charges": [{"charge": "+1", "start": {"hydrogen_is": "a hydroxyl", "hydrogen": [{"nearest_O_Å": 0.968, "next_O_Å": 2.11, "between_those_O_Å": 2.77, "nearest_O's_metals": "In at 2.13 Å (6 O), In at 2.29 Å (5 O), In at 2.36 Å (6 O)", "Bader_charge_e": 0.57}]}, "search": "13 relaxations at neighbouring places, 21 NEBs and 27 saddles", "hops": [{"hop": "the proton moves to another O", "saddles_on_the_way": 2, "H_moves_Å": [2.24], "film's_change": {"furthest_move": "In by 0.87 Å", "move_over_0.5_Å": "1 In", "bonds_broken": "1 In–O", "bonds_made": "2 In–O"}, "saddle": {"its_unstable_mode_moves_most": "H", "hydrogen": [{"nearest_O_Å": 1.174, "next_O_Å": 1.28, "between_those_O_Å": 2.39, "nearest_O's_metals": "Zn at 1.97 Å (4 O), In at 2.16 Å (5 O), In at 2.19 Å (5 O)", "Bader_charge_e": 0.6}], "atoms_within_3.5_Å_of_the_moving_H_xyz": "H 0.00 0.00 0.00; O 0.30 0.69 0.90; O -0.78 -0.83 -0.59; In -1.72 0.04 1.30; In 0.73 -2.07 -1.37; Zn 1.84 0.15 2.03; In 0.45 2.78 0.28; O 0.36 2.15 -1.92; O 2.37 -0.34 -1.83; Zn 1.02 0.58 -2.85; O -2.99 0.89 -0.18; O 2.29 -2.28 0.03; O -0.08 -1.04 -3.20; In -2.07 -0.96 -2.56", "imaginary_wavenumber_cm⁻¹": 908}, "end": {"hydrogen_is": "a hydroxyl", "hydrogen": [{"nearest_O_Å": 0.973, "next_O_Å": 2.23, "between_those_O_Å": 2.8, "nearest_O's_metals": "Zn at 2.03 Å (4 O), In at 2.21 Å (5 O), In at 2.30 Å (5 O)", "Bader_charge_e": 0.58}]}, "end_over_the_start_eV": {"r²SCAN": 0.09, "HSE06": 0.03, "DD-PBE0": 0.03, "HISS": -0.01, "HSE06, relaxed": 0.04}, "barrier_eV": {"r²SCAN": 0.31, "HSE06": 0.23, "DD-PBE0": 0.24, "HISS": 0.23, "HSE06, relaxed": 0.24}, "barrier's_range_across_methods": {"eV": 0.08, "percent_of_their_mean": 34}, "zero-point_change_eV": -0.09, "rates": {"100 °C": {"prefactor_THz": 24.0, "log10_of_the_rate_per_second": {"r²SCAN": 9.2, "HSE06": 10.3, "DD-PBE0": 10.1, "HISS": 10.3, "HSE06, relaxed": 10.1}, "range_in_decades": 1.1, "H's_rate_over_D's": 4.5}, "250 °C": {"prefactor_THz": 8.0, "log10_of_the_rate_per_second": {"r²SCAN": 9.9, "HSE06": 10.7, "DD-PBE0": 10.6, "HISS": 10.7, "HSE06, relaxed": 10.6}, "range_in_decades": 0.8, "H's_rate_over_D's": 3.0}, "400 °C": {"prefactor_THz": 4.5, "log10_of_the_rate_per_second": {"r²SCAN": 10.3, "HSE06": 10.9, "DD-PBE0": 10.9, "HISS": 11.0, "HSE06, relaxed": 10.8}, "range_in_decades": 0.6, "H's_rate_over_D's": 2.4}}}, {"hop": "the proton moves to another O", "saddles_on_the_way": 3, "H_moves_Å": [2.06], "film's_change": {"furthest_move": "In by 0.82 Å", "move_over_0.5_Å": "1 In", "bonds_broken": "1 In–O", "bonds_made": "2 In–O"}, "saddle": {"its_unstable_mode_moves_most": "H", "hydrogen": [{"nearest_O_Å": 1.179, "next_O_Å": 1.26, "between_those_O_Å": 2.43, "nearest_O's_metals": "In at 2.16 Å (5 O), In at 2.28 Å (6 O), In at 2.43 Å (5 O)", "Bader_charge_e": 0.61}], "atoms_within_3.5_Å_of_the_moving_H_xyz": "H 0.00 0.00 0.00; O -0.79 0.79 0.39; O 0.70 -1.00 -0.31; In 0.43 0.09 2.38; In -0.25 -0.92 -2.32; O -1.81 -1.62 -0.96; In -2.63 -0.33 0.49; O 2.19 0.75 1.58; O -0.65 -1.69 2.20; In -0.51 -2.89 0.35; O -0.67 1.02 -2.83; In 0.27 2.57 -1.78; In 2.57 -1.84 -0.89; In -1.30 2.91 1.07; O -0.95 1.55 2.85; O 1.82 -0.89 -2.79", "imaginary_wavenumber_cm⁻¹": 797}, "end": {"hydrogen_is": "a hydroxyl", "hydrogen": [{"nearest_O_Å": 0.98, "next_O_Å": 1.84, "between_those_O_Å": 2.81, "nearest_O's_metals": "In at 2.19 Å (5 O), In at 2.24 Å (5 O), In at 2.26 Å (6 O)", "Bader_charge_e": 0.58}]}, "end_over_the_start_eV": {"r²SCAN": 0.04, "HSE06": -0.06, "DD-PBE0": -0.05, "HISS": -0.17, "HSE06, relaxed": -0.05}, "barrier_eV": {"r²SCAN": 0.32, "HSE06": 0.33, "DD-PBE0": 0.33, "HISS": 0.4, "HSE06, relaxed": 0.34}, "barrier's_range_across_methods": {"eV": 0.09, "percent_of_their_mean": 25}, "zero-point_change_eV": -0.14, "other_saddles_that_slow_it": [{"over_r²SCAN's_highest_eV": {"r²SCAN": -0.03, "HSE06": -0.08, "DD-PBE0": -0.08, "HISS": -0.16}, "imaginary_wavenumber_cm⁻¹": 52, "zero-point_change_eV": -0.01, "prefactor_THz": {"100 °C": 1.9, "250 °C": 1.7, "400 °C": 1.6}}, {"over_r²SCAN's_highest_eV": {"r²SCAN": -0.15, "HSE06": -0.19, "DD-PBE0": -0.19, "HISS": -0.27}, "imaginary_wavenumber_cm⁻¹": 98, "zero-point_change_eV": -0.01, "prefactor_THz": {"100 °C": 4.3, "250 °C": 4.1, "400 °C": 3.9}}], "rates": {"100 °C": {"prefactor_THz": 270.0, "log10_of_the_rate_per_second": {"r²SCAN": 8.4, "HSE06": 8.9, "DD-PBE0": 8.8, "HISS": 8.7, "HSE06, relaxed": 8.7}, "range_in_decades": 0.4, "H's_rate_over_D's": 1.2}, "250 °C": {"prefactor_THz": 91.0, "log10_of_the_rate_per_second": {"r²SCAN": 9.5, "HSE06": 9.8, "DD-PBE0": 9.7, "HISS": 9.7, "HSE06, relaxed": 9.7}, "range_in_decades": 0.3, "H's_rate_over_D's": 1.2}, "400 °C": {"prefactor_THz": 51.0, "log10_of_the_rate_per_second": {"r²SCAN": 10.0, "HSE06": 10.3, "DD-PBE0": 10.2, "HISS": 10.2, "HSE06, relaxed": 10.2}, "range_in_decades": 0.2, "H's_rate_over_D's": 1.2}}, "notes": ["Its rates, and H's over D's (in r²SCAN), count the other saddles given too, while the barrier and the prefactor beside them are those of r²SCAN's highest alone. A height over it is from single points at both saddles, as the search left them, with spin tested only at a narrow gap. Relaxed HSE06 takes HSE06's."]}, {"hop": "the proton moves to another O", "saddles_on_the_way": 1, "H_moves_Å": [1.54], "film's_change": {"furthest_move": "O by 0.67 Å", "move_over_0.5_Å": "1 O and 1 In", "bonds_broken": "1 In–O", "bonds_made": "1 In–O and 1 Zn–O"}, "saddle": {"its_unstable_mode_moves_most": "H", "hydrogen": [{"nearest_O_Å": 1.202, "next_O_Å": 1.25, "between_those_O_Å": 2.44, "nearest_O's_metals": "In at 2.16 Å (6 O), In at 2.19 Å (6 O), In at 2.23 Å (5 O)", "Bader_charge_e": 0.6}], "atoms_within_3.5_Å_of_the_moving_H_xyz": "H 0.00 0.00 0.00; O 0.99 -0.09 0.67; O -1.10 -0.02 -0.59; In 0.09 -1.98 1.31; In -0.02 0.37 -2.44; O -0.55 2.29 0.91; In -2.25 1.02 0.93; In 0.58 1.20 2.44; O 2.05 0.22 -2.04; In 2.83 -0.80 -0.20; O -0.45 -0.62 2.96; O -1.05 -2.93 -0.30; O 1.69 -2.67 0.03; O -0.66 -1.62 -2.65; In -2.43 -1.80 -1.37; O -0.36 2.39 -2.33; O -2.95 -0.82 1.43", "imaginary_wavenumber_cm⁻¹": 909}, "end": {"hydrogen_is": "a hydroxyl", "hydrogen": [{"nearest_O_Å": 1.004, "next_O_Å": 1.66, "between_those_O_Å": 2.67, "nearest_O's_metals": "In at 2.23 Å (5 O), In at 2.23 Å (5 O), In at 2.35 Å (6 O)", "Bader_charge_e": 0.59}]}, "end_over_the_start_eV": {"r²SCAN": 0.33, "HSE06": 0.33, "DD-PBE0": 0.33, "HISS": 0.41, "HSE06, relaxed": 0.34}, "barrier_eV": {"r²SCAN": 0.49, "HSE06": 0.53, "DD-PBE0": 0.54, "HISS": 0.69, "HSE06, relaxed": 0.54}, "barrier's_range_across_methods": {"eV": 0.2, "percent_of_their_mean": 36}, "zero-point_change_eV": -0.14, "rates": {"100 °C": {"prefactor_THz": 64.0, "log10_of_the_rate_per_second": {"r²SCAN": 7.2, "HSE06": 6.6, "DD-PBE0": 6.5, "HISS": 4.6, "HSE06, relaxed": 6.5}, "range_in_decades": 2.7, "H's_rate_over_D's": 2.9}, "250 °C": {"prefactor_THz": 21.0, "log10_of_the_rate_per_second": {"r²SCAN": 8.6, "HSE06": 8.2, "DD-PBE0": 8.1, "HISS": 6.7, "HSE06, relaxed": 8.1}, "range_in_decades": 1.9, "H's_rate_over_D's": 2.4}, "400 °C": {"prefactor_THz": 12.0, "log10_of_the_rate_per_second": {"r²SCAN": 9.4, "HSE06": 9.1, "DD-PBE0": 9.0, "HISS": 7.9, "HSE06, relaxed": 9.0}, "range_in_decades": 1.5, "H's_rate_over_D's": 2.1}}}]}, {"charge": "−1", "start": {"hydrogen_is": "H on metal", "hydrogen": [{"nearest_O_Å": 2.266, "its_metals": "In at 1.77 Å (5 O), Zn at 1.85 Å (4 O)", "Bader_charge_e": -0.4}]}, "search": "63 relaxations at neighbouring places, 22 NEBs and 28 saddles", "ionising": "It can give electrons to the conduction band, as it becomes a hydroxyl. In r²SCAN the lowest such way found has its top 0.48 eV over the start. That is only an upper bound, and has no rate, since the band lies well over its true edge at this k-point.", "hops": [{"hop": "H moves among the metals", "saddles_on_the_way": 1, "H_moves_Å": [2.98], "film's_change": {"furthest_move": "O by 0.98 Å", "move_over_0.5_Å": "2 O and 1 Zn", "bonds_broken": "2 In–O and 1 Zn–O", "bonds_made": "1 In–O and 1 Zn–O"}, "saddle": {"its_unstable_mode_moves_most": "H", "hydrogen": [{"nearest_O_Å": 2.269, "its_metals": "Zn at 1.64 Å (4 O), Zn at 1.92 Å (4 O)", "Bader_charge_e": -0.42}], "atoms_within_3.5_Å_of_the_moving_H_xyz": "H 0.00 0.00 0.00; Zn -0.96 0.78 1.08; Zn -0.73 -1.74 -0.33; O 1.08 -1.51 -1.31; O -2.25 -0.69 0.50; In 1.89 0.38 -1.86; O 0.67 1.39 2.20; O 1.35 2.17 -0.91; O -1.38 2.72 0.65; In -1.20 -0.07 -2.93; O 2.88 -0.82 1.16; O -1.70 -1.88 -2.04; O 0.18 -3.22 0.80; In 0.92 3.08 0.87; In 2.12 -2.55 0.30; O 0.41 1.22 -3.18", "imaginary_wavenumber_cm⁻¹": 168}, "end": {"hydrogen_is": "H on metal", "hydrogen": [{"nearest_O_Å": 2.431, "its_metals": "Zn at 1.74 Å (4 O), Zn at 1.87 Å (4 O)", "Bader_charge_e": -0.45}]}, "end_over_the_start_eV": {"r²SCAN": 0.19, "HSE06": 0.16, "DD-PBE0": 0.17, "HISS": 0.15, "HSE06, relaxed": 0.15}, "barrier_eV": {"r²SCAN": 0.36, "HSE06": 0.29, "DD-PBE0": 0.3, "HISS": 0.22, "HSE06, relaxed": 0.3}, "barrier's_range_across_methods": {"eV": 0.13, "percent_of_their_mean": 45}, "zero-point_change_eV": 0.0, "rates": {"100 °C": {"prefactor_THz": 1.5, "log10_of_the_rate_per_second": {"HSE06": 8.3, "DD-PBE0": 8.2, "HISS": 9.1, "HSE06, relaxed": 8.1}, "range_in_decades": 1.0, "H's_rate_over_D's": 1.3}, "250 °C": {"prefactor_THz": 1.5, "log10_of_the_rate_per_second": {"HSE06": 9.4, "DD-PBE0": 9.3, "HISS": 10.0, "HSE06, relaxed": 9.3}, "range_in_decades": 0.7, "H's_rate_over_D's": 1.3}, "400 °C": {"prefactor_THz": 1.5, "log10_of_the_rate_per_second": {"HSE06": 10.1, "DD-PBE0": 10.0, "HISS": 10.5, "HSE06, relaxed": 9.9}, "range_in_decades": 0.6, "H's_rate_over_D's": 1.3}}, "notes": ["At the saddle, in r²SCAN, the highest filled level lies over the conduction edge or within 0.3 eV of it, so in a larger cell the band may take its electrons.", "At the end, in r²SCAN, the highest filled level lies over the conduction edge or within 0.3 eV of it, so in a larger cell the band may take its electrons."]}], "notes": ["It also shifts to and from a neighbouring place, over less than 0.2 eV and with too low a barrier back to count as a hop."]}], "note_on_the_runs": "A run of rough relaxations has up to four, with the time of all and the steps of the longest.", "run_times": ["rough r²SCAN relaxations of a search, in our DFT code, 22 runs (175 atoms): 79 to 694 s each on 8 vCPUs (AMD EPYC).", "rough r²SCAN bands, with their saddles and descents, in our DFT code, 43 runs (175 atoms): 150 to 2,881 s each on 8 vCPUs (AMD EPYC, Intel Xeon).", "r²SCAN saddle search and single point, in our DFT code, 5 runs (175 atoms): 204 to 428 s each on 8 vCPUs (AMD EPYC).", "single points in HSE06, DD-PBE0, HISS, with the search for lower states, in our DFT code, 8 runs (175 atoms): 37 to 100 s each on one H200.", "HSE06 saddle search and single point, in our DFT code, 4 runs (175 atoms): 28 to 30 s each on one H200.", "r²SCAN relaxation and single point, in our DFT code, 4 runs (175 atoms): 185 to 289 s each on 8 vCPUs (AMD EPYC, Intel Xeon).", "HSE06 relaxation and single point, in our DFT code, 4 runs (175 atoms): 21 to 23 s each on one H200.", "the whole cell's rough r²SCAN force constants, by finite differences, in our DFT code, 6 runs (175 atoms): 189 to 208 s each on one H200.", "the whole cell's rough r²SCAN force constants, by finite differences, in our DFT code, 3 runs (175 atoms): 208 to 329 s each on one H100.", "single points in r²SCAN, HSE06, DD-PBE0, HISS, with the search for lower states, in our DFT code, 5 runs (175 atoms): 45 to 69 s each on one H100."]}